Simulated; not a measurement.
{"formula": "Sc2ZrZn", "space_group": "Imm2", "property": "relaxed structure and formation energy", "method": {"name": "r²SCAN", "program": "dft", "known_error": "On alloys and other crystals with few anions or none in our tests, it missed measured formation enthalpies by 0.05 eV per atom and volumes by 1.5% on average. Its competing phases and elements may have used any of our builds. Put on one zero, their energies agreed within 0.13 meV per atom in nine of ten, but about one magnetic run in fifty ended in another state."}, "notes": ["A learned potential took the relaxation's first steps, and DFT finished it. No distortion of lower symmetry was looked for, except any that an order of spins or orbitals brings, so the crystal may be unstable against one.", "The hull is built from a list of measured and predicted phases of these elements, in the same method. Most of those were relaxed by a learned potential and then loosely by DFT, which in a few left the potential's cell as it was.", "In our tests the cohesive energies of 22 transition metals missed by 0.4 eV per atom on average, and a compound carries its elements' errors in proportion.", "The states at the Fermi level are averaged over about 0.1 eV.", "A label such as Sc1 counts that element's sites, in the structure's order.", "The formation energy is relative to hcp Sc (ferromagnetic in r²SCAN, unlike the real metal; the moments lower that metal by about 40 meV per Sc atom), ω-Zr (lower in r²SCAN than its usual form) and hcp Zn.", "Our list of phases has no other structure of this formula, so none was compared."], "values": {"formation_energy_eV_per_atom": -0.149, "energy_above_hull_meV_per_atom": 76, "cohesive_energy_eV_per_atom": 3.95, "band_gap_eV": 0.0, "states_at_fermi_level_per_eV_per_atom": 0.97, "unenhanced_sommerfeld_coefficient_mJ_per_K2_per_mol_of_atoms": 2.29, "density_g_per_cm3": 4.81, "volume_Å3_per_atom": 21.26, "magnetic_order": "none", "dimensions_of_bonding": 3, "is_polar": true, "nearest_neighbours_Å": {"Sc–Zn": 2.79, "Zr–Zn": 2.84}, "neighbours": {"Sc1": "2 Zn at 2.79 Å, 4 Zr at 3.03 Å and 6 Sc (2 at 3.27, 2 at 3.40 and 2 at 3.44 Å)", "Sc2": "4 Zn at 2.94 Å, 6 Sc (2 at 3.27, 2 at 3.40 and 2 at 3.44 Å) and 4 Zr (2 at 3.30 and 2 at 3.40 Å)", "Zr": "2 Zn at 2.84 Å, 8 Sc (4 at 3.03, 2 at 3.30 and 2 at 3.40 Å) and 2 Zr at 3.40 Å", "Zn": "6 Sc (2 at 2.79 and 4 at 2.94 Å) and 2 Zr at 2.84 Å"}, "shortest_distances_of_other_pairs_Å": {"Zn–Zn": 3.4}, "lowest_mixture_of_other_formulas": [{"formula": "Sc2Zn", "space_group": "Pnma", "share_of_atoms": 0.656, "formation_energy_eV_per_atom": -0.295, "structure_is_from": "OQMD"}, {"formula": "ScZr8", "space_group": "P6/mmm", "share_of_atoms": 0.281, "formation_energy_eV_per_atom": -0.02, "structure_is_by_analogy": true}, {"formula": "ScZn", "space_group": "Pm-3m", "share_of_atoms": 0.062, "formation_energy_eV_per_atom": -0.407, "structure_is_from": "the Materials Project"}], "energy_above_that_mixture_meV_per_atom": 76}, "structure": {"cell": {"a": 3.401, "b": 4.803, "c": 10.412}, "sites": [["Sc", "2a", 0, 0, 0], ["Sc", "2b", 0, 0.5, 0.2129], ["Zr", "2a", 0, 0, 0.43], ["Zn", "2b", 0, 0.5, 0.7118]], "relaxed_in": "r²SCAN", "before_relaxation": {"source": "a calculated one from the Alexandria database", "space_group": "Imm2", "cell": {"a": 3.391, "b": 4.833, "c": 10.434}, "sites": [["Sc", "2a", 0, 0, 0], ["Sc", "2b", 0, 0.5, 0.2152], ["Zr", "2a", 0, 0, 0.4338], ["Zn", "2b", 0, 0.5, 0.7138]]}}, "notes_on_the_results": {"notes": ["No lower state came from starting with parallel or opposed spins."]}, "run_times": {"relaxation_and_ground_state": ["The learned potential PET-MAD, first guess at the structure, which DFT may not use (4 atoms): 12 s on 4 vCPUs (Intel Xeon).", "r²SCAN single point, 14 runs: from 7 s (4 atoms, 432 k-points, light settings) to 33 s (8 atoms, 216 k-points, spin-polarised, light settings) on 4 vCPUs (Intel Xeon), summing to 3.3 min.", "r²SCAN single point, 2 runs (8 atoms, 240 k-points, spin-polarised, light settings): 13 to 18 s each on 16 vCPUs (Intel Xeon).", "r²SCAN relaxation (4 atoms, 480 k-points, 6 steps): 16 s on 4 vCPUs (Intel Xeon).", "r²SCAN relaxation (4 atoms, 2,560 k-points, 4 steps): 25 s on 16 vCPUs (Intel Xeon).", "r²SCAN single point with band energies (4 atoms, 540 k-points, bands at 408 k-points): 16 s on 4 vCPUs (Intel Xeon).", "Together these used 31 vCPU-minutes."]}}